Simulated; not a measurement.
{"formula": "LaAuOSe", "space_group": "Cmme", "property": "elastic stiffness", "method": {"name": "r²SCAN, from the stresses under strains of about 1% with the atoms relaxed, at 0 K", "program": "dft", "known_error": "In our tests of r²SCAN on semiconductors and insulators without moments, the bulk modulus was typically 6% from the measured one (167 crystals), and the shear modulus 4%, mostly too high (57)."}, "notes": ["The constants are the independent ones, in Voigt's notation, with x along a and y in the plane of a and b.", "The first three moduli are a polycrystal's, as Hill's means of Reuss's and Voigt's bounds, and they give the sound speeds and the Debye temperature. The hydrostatic bulk modulus is a single crystal's, in the limit of zero pressure. The minimum conductivity is Cahill's estimate of what vibrations alone would carry in the same solid fully disordered, at high temperature, and isn't the crystal's.", "An elastically stable crystal can still have unstable vibrations.", "The values leave out spin–orbit coupling.", "The remaining notes are on the crystal's structure and ground state.", "In our tests on compounds of Rh, Ir, Pd, Pt or Au with oxygen or a halogen, the gap in r²SCAN was typically 30 to 50% narrower than HSE06's, which may itself be too wide."], "values": {"bulk_modulus_GPa": 78.0, "shear_modulus_GPa": 33.1, "young_modulus_GPa": 86.9, "poisson_ratio": 0.31, "elastically_stable": true, "elastic_constants_GPa": {"C11": 140, "C12": 44.2, "C13": 70.1, "C22": 146, "C23": 46.2, "C33": 102, "C44": 18.4, "C55": 46.8, "C66": 37.0}, "density_g_per_cm3": 8.61, "hydrostatic_bulk_modulus_GPa": 77.3, "bulk_modulus_bounds_GPa": [77.3, 78.8], "shear_modulus_bounds_GPa": [30.5, 35.6], "universal_anisotropy_index": 0.85, "bulk_over_shear_modulus": 2.36, "young_moduli_along_x_y_z_GPa": [91.0, 123, 62.7], "linear_compressibilities_along_x_y_z_per_TPa": [2.84, 4.11, 5.98], "longitudinal_sound_speed_km_per_s": 3.77, "transverse_sound_speed_km_per_s": 1.96, "mean_sound_speed_km_per_s": 2.19, "debye_temperature_K": 237, "minimum_lattice_thermal_conductivity_W_per_m_K": 0.57}, "structure": {"cell": {"a": 5.89, "b": 5.915, "c": 9.538}, "sites": [["La", "4g", 0, 0.25, 0.3747], ["Au", "4e", 0.25, 0.25, 0], ["O", "4b", 0.25, 0, 0.5], ["Se", "4g", 0, 0.25, 0.7895]], "relaxed_in": "r²SCAN", "starting_structure": "a calculated one from the Open Quantum Materials Database"}, "ground_state": {"method": "r²SCAN", "program": "dft", "energy_above_hull_meV_per_atom": 0, "magnetic_order": "none"}, "run_times": {"this_property": ["r²SCAN relaxation in a fixed cell for the elastic constants, 7 runs (8 atoms, 100 k-points): from 13 s (2 steps) to 28 s (5 steps) on 4 vCPUs (AMD EPYC), summing to 2.7 min."]}}